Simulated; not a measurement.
{"formula": "Eu2MnH6", "space_group": "Fm-3m", "property": "Bader charges", "method": {"name": "r²SCAN, with Bader's analysis of the density", "program": "our DFT code", "known_error": "In our tests on over 100 crystals, our DFT code's and VASP's mean charges of an element differed by 0.01 e in the median, and by about 0.3 e at most, in perchlorates, where our DFT code's match a calculation with all the electrons."}, "notes": ["A Bader charge is not an oxidation state: in a salt it's usually smaller, and in an alloy it also counts how the atoms share the space.", "Our own script averages the atoms' charges, and gives any maximum of the density on a bond between two like atoms of a non-metal or metalloid to those atoms.", "The remaining notes are on the crystal's structure and ground state.", "r²SCAN can make the volume of a compound of divalent Eu 5% too small.", "r²SCAN puts europium's filled 4f states too high, so the real gap may be much wider than r²SCAN's.", "r²SCAN can choose the wrong magnetic order, or give one to a crystal that really has none."], "caution": "The crystal's structure or ground state is in some doubt; see the notes after the results.", "structure": {"cell": {"a": 7.296}, "sites": [["Eu", "8c", 0.25, 0.25, 0.25], ["Mn", "4a", 0, 0, 0], ["H", "24e", 0.2288, 0, 0]], "relaxed_in": "r²SCAN", "starting_structure": "a calculated one, made by putting other elements into a structure from the Materials Project or the Crystallography Open Database and relaxing it with the learned potential PET-OMat"}, "values": {"mean_charges_e": {"Eu": 1.47, "Mn": 0.58, "H": -0.59}, "mean_basin_volumes_Å3": {"Eu": 18.7, "Mn": 10.9, "H": 8.1}}, "ground_state": {"method": "r²SCAN", "program": "our DFT code", "energy_above_hull_meV_per_atom": 0, "magnetic_order": "antiferromagnetic"}, "notes_on_the_results": {"notes": ["The remaining notes are on the crystal's structure and ground state.", "In its magnetic order, a distortion strains the crystal by up to 0.3% and shifts atoms by up to 0.02 Å, which is averaged out in the structure that is given."]}, "run_times": {"this_property": ["Our DFT code, r²SCAN single point with Bader charges (18 atoms, 512 k-points, spin-polarised): 17 s on 16 vCPUs (Intel Xeon)."]}}